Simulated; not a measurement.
{"formula": "Si2ON2", "space_group": "Cmc2_1", "property": "point defect", "of": {"defect": "O on N's site"}, "method": {"name": "HSE06 supercell at one k-point, with the atoms relaxed from where r²SCAN left them after a search in PBEsol, and corrected for its size, with r²SCAN's changes of energy in a larger supercell of 160 atoms", "program": "VASP 6.6.1, with our DFT code for the band gap and the permittivities, and pydefect 0.10.1 for the correction", "known_error": "This sort of defect wasn't checked systematically, but donors' levels deeper than 0.1 eV were 0.3 eV from measured ones on average, and anion vacancies' 0.5 eV; those tests had no larger supercell and no relaxation in the hybrid."}, "notes": ["Charges from +1 to −1 were calculated, in a supercell of 80 atoms whose images lie 10.5 Å apart. There, at one mean-value k-point, away from Γ, VASP relaxed twelve defect structures with PBEsol, and then, with r²SCAN, the best at each charge that the defect held. A relaxation stops, often at its first step in the second functional, once it is predicted to gain under 4 meV more in the first or 8 meV in the second, and that gain is counted. One that runs out of steps may have up to 50 meV left. The size correction (after Kumagai and Oba) uses a static permittivity of 5.3 to 6.4 by axis.", "Only the nearest neighbours are listed, so longer bonds may be left out.", "The remaining notes are on the crystal's structure and ground state.", "The gap in r²SCAN is typically 20 to 30% too narrow, by our tests."], "caution": "Some of these results are doubtful; see the notes after them.", "structure": {"cell": {"a": 8.885, "b": 5.501, "c": 4.856}, "sites": [["Si", "8b", 0.1768, 0.1506, 0], ["O", "4a", 0, 0.2108, 0.0513], ["N", "8b", 0.2183, 0.1241, 0.6552]], "relaxed_in": "r²SCAN", "starting_structure": "a measured one from the Crystallography Open Database"}, "values": {"host_band_gap_eV": 6.59, "stable_charges": [1, -1], "further_charges_may_be_stable": true, "transition_levels": [{"charges": "+1/-1", "above_valence_band_eV": 4.56, "below_conduction_band_eV": 2.03}]}, "ground_state": {"method": "r²SCAN", "program": "our DFT code", "energy_above_hull_meV_per_atom": 0, "magnetic_order": "none"}, "notes_on_the_results": {"notes": ["VASP then relaxed the perfect cell and three of the defect's structures in HSE06, on the same lattice. The perfect cell's atoms moved by up to 0.03 Å, which gained 0.02 eV, and the defect's structures were given the same moves beforehand. The valence-band top is the perfect cell's highest level, moved by r²SCAN's step from its k-point to the true top. The gap of 6.59 eV is HSE06's by our DFT code on r²SCAN's structure, less the 0.02 eV by which relaxing narrowed it at the cell's k-point.", "With r²SCAN, VASP also relaxed the states that are stable or nearly so in a larger supercell, of 160 atoms whose images lie 13.2 Å apart, and corrected them likewise. That changed their energies by −0.03 eV at +1, −0.05 eV at 0 and −0.05 eV at −1. HSE06 wasn't run in that cell, and its energies at those charges are given the same changes.", "As the Fermi level rises through the gap, the defect's charge goes from +1 to −1. (+1/−1) lies 4.56 eV above the valence-band top and 2.03 eV below the conduction-band bottom. It takes more than one electron at once, but there the charge 0 lies 0.09 eV higher, so near that a negative U isn't shown.", "Counting from the valence-band top, the study from r²SCAN's energies, in HSE06's gap of 6.61 eV on r²SCAN's structure, has (+1/−1) at 4.59 eV.", "At a charge of +1, it has 3 Si at 1.77 to 1.80 Å, where N had 3 Si at 1.72 Å. At a charge of −1, it has 2 Si at 1.62 Å, where N had 3 Si at 1.72 Å, and one Si atom has moved 1.3 Å away from the defect's site.", "The defect's own relaxation in HSE06 gained 0.00 eV at +1, 0.01 eV at 0 and 0.02 eV at −1.", "The following capture's numbers are only for information, and aren't settled, since one of its two states isn't counted as stable. At a charge of −1 the defect can capture a hole from the valence-band top, which frees 4.46 eV. The atoms then move, by 2.3 amu^½ Å in mass-weighted distance, and give 1.52 eV to phonons, so the emission peaks at 2.94 eV. Of that relaxation, 0.26 eV is the correction for the cell's size, mostly for the ions' polarisation beyond it. The motion and its forces are only those within the cell. By the forces that set off that motion, the phonons' mean energy is 74 meV, and so the Huang–Rhys factor is 21. That makes the band 0.79 eV wide at half its height in the cold, and 0.84 eV at 300 K. The two states' parabolas cross 1.4 eV up, which is the classical barrier to capture without light. Any error in HSE06's gap passes into these energies. This capture is at the level (0/−1), 4.46 eV above the valence-band top and 2.12 eV below the conduction-band bottom. That isn't among the levels above, since the state at a charge of 0 misses being stable by 0.09 eV where it comes nearest. In that state, with one unpaired electron and 56% of the atoms' spin on one Si, it has 2 Si at 1.63 Å, where N had 3 Si at 1.72 Å, and one Si atom has moved 1.0 Å away from the defect's site.", "HSE06 often makes so wide a gap too narrow, by a few tenths of an eV or, in the widest, by over 2 eV, so levels may lie further from one edge or both than is given, and one just inside the true gap may be missed."]}, "run_times": {"this_property": ["Our DFT code, r²SCAN single point (10 atoms, 72 k-points): 4 s on 4 vCPUs (AMD EPYC).", "Our DFT code, HSE06 single point with band energies (10 atoms, 60 k-points, bands at 2 k-points): 28 s on 16 vCPUs (AMD EPYC).", "Our DFT code, r²SCAN single point with band energies (10 atoms, 180 k-points, bands at 4 k-points): 5 s on 4 vCPUs (AMD EPYC).", "Our DFT code, r²SCAN DFPT Γ-point phonons, permittivity and Born charges with their ground state (10 atoms, 72 k-points, further k-points of its own for the field's response): 14 s on 16 vCPUs (AMD EPYC).", "pydefect, finite-size charge corrections, 15 runs: 2 s each on 4 vCPUs, summing to 30 s.", "Its runs, timed or not, include those on the perfect crystal, and the semilocal search for the defect's structures."]}}